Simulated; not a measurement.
{"formula": "Sr2ZnPdO5", "space_group": "Cmc2_1", "property": "point defect", "of": {"defect": "O vacancy", "site": ["O", "4a", 0, 0.358, 0.678]}, "method": {"name": "HSE06 supercell at one k-point, with the atoms held where r²SCAN left them after a search in PBEsol, and corrected for its size", "program": "VASP 6.6.1, with our DFT code for the band gap and the permittivities, and pydefect 0.10.1 for the correction", "known_error": "Seven anion vacancies' levels were 0.5 eV from measured ones on average."}, "notes": ["Charges from +2 to 0 were calculated, in a supercell of 90 atoms whose images lie 10.3 Å apart. There, at one mean-value k-point, away from Γ, VASP relaxed seven defect structures with PBEsol, and then, with r²SCAN, the best at each charge that the defect held. A relaxation stops, often at its first step in the second functional, once it is predicted to gain under 4 meV more in the first or 8 meV in the second, and that gain is counted. One that runs out of steps may have up to 50 meV left. The size correction (after Kumagai and Oba) uses a static permittivity of 12.5 to 17.6 by axis. Of three sites it is on the one that is lowest at a charge of +2, by 0.05 and 0.17 eV in PBEsol. Its other charges were started only there, and on another site its levels may differ. Of the five sites that O has, only three were calculated.", "The remaining notes are on the crystal's structure and ground state.", "The gap of an oxide of Zn, Cd, In or tetravalent Sn in r²SCAN is often half the real one."], "caution": "Some of these results are doubtful; see the notes after them.", "values": {"host_band_gap_eV": 1.92, "stable_charges": [1, 0], "further_charges_may_be_stable": true, "transition_levels": [{"charges": "+1/0", "above_valence_band_eV": 0.92, "below_conduction_band_eV": 1.0}]}, "structure": {"cell": {"a": 3.28, "b": 14.184, "c": 10.296}, "sites": [["Sr", "4a", 0, 0.0998, 0], ["Sr", "4a", 0, 0.1297, 0.3717], ["Zn", "4a", 0, 0.4496, 0.2193], ["Pd", "4a", 0, 0.2174, 0.6521], ["O", "4a", 0, 0.0723, 0.6232], ["O", "4a", 0, 0.2745, 0.0289], ["O", "4a", 0, 0.2989, 0.2735], ["O", "4a", 0, 0.358, 0.678], ["O", "4a", 0, 0.4989, 0.3881]], "relaxed_in": "r²SCAN", "starting_structure": "a calculated one from the Alexandria database"}, "ground_state": {"method": "r²SCAN", "program": "our DFT code", "energy_above_hull_meV_per_atom": 63, "magnetic_order": "none"}, "notes_on_the_results": {"notes": ["VASP then ran HSE06 on three of the defect's structures and on the perfect cell, with the atoms held. Those are the states that were stable in r²SCAN or might become so, and the hybrid hasn't tested any other charge. The valence-band top is the perfect cell's highest level, moved by r²SCAN's step from its k-point to the true top, and the gap of 1.9 eV is HSE06's by our DFT code.", "As the Fermi level rises through the gap, the defect's charge goes from +1 to 0. (+1/0) lies 0.92 eV above the valence-band top and 1.00 eV below the conduction-band bottom. No negative state was found to be stable in the gap.", "Counting from the valence-band top, the study from r²SCAN's energies, in the same gap, has (+2/+1) at 0.34 eV; (+1/0) at 1.11 eV.", "At a charge of +1, with one unpaired electron and 87% of the atoms' spin on one Pd and one O, its nearest Pd (at first 2.01 Å away) moves about 0.05 Å outwards. At a charge of 0, its nearest Pd (at first 2.01 Å away) moves about 0.15 Å inwards.", "At a charge of +2, HSE06 leaves a force of 1.5 eV/Å, net of any in the perfect cell, on an atom of a localised state that misses being stable by 0.23 eV, so that state might gain up to some tenths of an eV by relaxing.", "No run was made at a negative charge, since the search stops where PBEsol shows no level of the defect's own for more electrons, so such a state isn't ruled out."]}, "run_times": {"this_property": ["Our DFT code, r²SCAN single point (18 atoms, 81 k-points): 49 s on 4 vCPUs (Intel Xeon).", "Our DFT code, HSE06 single point with band energies (18 atoms, 80 k-points, bands at 4 k-points): 2.2 min on 16 vCPUs (AMD EPYC).", "Our DFT code, r²SCAN single point with band energies (18 atoms, 80 k-points, bands at 4 k-points): 23 s on 4 vCPUs (Intel Xeon).", "Our DFT code, r²SCAN DFPT Γ-point phonons, permittivity and Born charges with their ground state (18 atoms, 120 k-points, further k-points of its own for the field's response): 76 s on 16 vCPUs (AMD EPYC).", "pydefect, finite-size charge corrections, 10 runs: 2 to 3 s each on 4 vCPUs (AMD EPYC), summing to 28 s.", "Its runs, timed or not, include those on the perfect crystal, and the semilocal search for the defect's structures."]}}